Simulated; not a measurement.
{"formula": "Mg2In3Sn3", "space_group": "Pmmm", "property": "optical response and colour of a metal", "method": {"name": "r²SCAN", "program": "dft", "known_error": "In our tests on 21 metals, its reflectance near 633 nm missed the measured one by 4 percentage points in the median, but by 19 to 28 in copper, TiN and AuAl₂, and in an earlier test by 38 in VN."}, "notes": ["The spectrum is that of independent particles, without local fields or spin–orbit coupling. The free electrons' damping isn't calculated, but taken as 0.1 eV. The transitions between bands are smeared by 0.1 eV, and their lifetimes, which would smooth peaks and dips, are left out.", "A reflectance is a flat surface's at normal incidence, and the colour is that of its mirror reflection in daylight. They and ε are means over polarisations. The film is free-standing and has that mean ε, and the sunlight is AM1.5G. The sphere is far smaller than the wavelength, and a value for a range is a mean over photon energy.", "The lowest plasmon is taken as the first energy at which ε₁ rises through zero with an ε₂ under 2, or under 5 if that zero is sharp. The strongest peak of energy loss can lie far higher. Over 8 eV ε₁ often grazes zero, so the plasmon can be many eV wide, and another zero could have counted. Its energy hasn't been tested against measurement.", "The remaining notes are on the crystal's structure and ground state.", "r²SCAN puts grey tin, the reference for Sn, about 0.1 eV per atom too far below white tin, the metal (against the real difference in Mehl et al., arXiv:2010.07168). So a metal's formation energy can be about 0.1 eV too high for each Sn atom, as our fit to measured intermetallics also finds, with a wide scatter. That changes its energy above the hull only where elemental Sn is a competing phase."], "structure": {"cell": {"a": 4.48, "b": 5.054, "c": 8.83}, "sites": [["Mg", "2q", 0, 0, 0.2495], ["In", "1e", 0, 0.5, 0], ["In", "2t", 0.5, 0.5, 0.2479], ["Sn", "1b", 0.5, 0, 0], ["Sn", "1d", 0.5, 0, 0.5], ["Sn", "1g", 0, 0.5, 0.5]], "relaxed_in": "r²SCAN", "starting_structure": "a calculated one from the Alexandria database"}, "values": {"unscreened_plasma_energy_of_free_electrons_eV": 8.07, "least_unscreened_plasma_energy_over_polarisations_eV": 7.54, "polarisation_of_plasmon_and_onset": "along b", "lowest_plasmon_eV": 12.06, "interband_onset_eV": null, "reflectance_percent": {"450 nm": 85, "550 nm": 84, "633 nm": 83, "650 nm": 83}, "permittivity_at_633_nm": {"ε1": -32, "ε2": 22}, "interband_ε2": {"0.5 eV": 132, "0.75 eV": 101, "1 eV": 71, "1.25 eV": 46, "1.5 eV": 30, "2 eV": 21, "3 eV": 7.3, "5 eV": 1.5}, "plasmonic_quality_−ε1/ε2_at_633_nm": 1.5, "colour_CIELAB": {"L*": 93, "a*": -1, "b*": -1, "C*": 1}, "sunlight_absorbed_by_an_opaque_piece_percent": 14, "daylight_through_a_10_nm_film_percent": 13, "width_of_hyperbolic_range_eV": 0.0, "absorption_of_a_small_sphere_in_water_um2_per_um3": {"400 to 700 nm": 5.3, "700 to 1350 nm": 1.3}, "mean_interband_ε2_from_800_to_2500_nm": 72}, "ground_state": {"method": "r²SCAN", "program": "dft", "energy_above_hull_meV_per_atom": 106, "magnetic_order": "none"}, "notes_on_the_results": {"notes": ["The free electrons' plasma energy is 8.07 eV (8.0 along a, 8.6 along b and 7.5 along c). The plasmon is given for light polarised along b, where the crystal conducts best. With the transitions between bands, the lowest plasmon lies at 12.06 eV, where that polarisation's ε₁ rises through zero and ε₂, with the free electrons' part, is 0.12.", "For light polarised along b, the ε₂ of the transitions between bands is already over 1 at 0.3 eV, the lowest energy that is looked at, so no onset is given. A clear window, in which it stays under 1 just above the plasmon, is looked for only where the plasmon lies under 5 eV.", "At 633 nm, by axis, ε is −30 + 25i along a, −43 + 16i along b and −25 + 25i along c. Depending on the polarisation, it reflects 81% along a, 90% along b and 78% along c, a contrast of 12 points.", "The absorption of a small sphere of it in water has no strong, clear peak between 0.5 and 5 eV, but rises to 65 μm² per μm³ by 5 eV. The sphere's plasmon needs ε₁ near −3.5 and a small ε₂."]}, "run_times": {"this_property": ["r²SCAN single point with independent-particle optics (8 atoms, 320 k-points, 160-point k-mesh for the optics, 109 bands, k·p interpolation between the k-points): 1.7 min on 4 vCPUs (AMD EPYC)."]}}